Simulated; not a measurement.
{"formula": "Li(H2Se)(SeH)", "space_group": "C2/m", "property": "spin–orbit splittings at the band edges", "method": {"name": "r²SCAN with spin–orbit coupling", "program": "dft", "known_error": "In our tests on 11 semiconductors with no atom heavier than tellurium, r²SCAN's split-off energies were typically 5% under the measured ones (in Carrier and Wei, arXiv:cond-mat/0403409), while its gaps are usually too narrow, and its spin splittings have had only one test against measurement (Sakano et al., arXiv:1205.3005)."}, "notes": ["The bands, and so the gap, were made self-consistent with spin–orbit coupling, with no atom moved.", "The crystal has an inversion, which with time reversal keeps every level twofold, so no band's spins are split.", "The remaining notes are on the crystal's structure and ground state.", "The gap in r²SCAN+rVV10 is typically 20 to 30% too narrow, by our tests."], "values": {"r²SCAN_gap_without_the_coupling_eV": 3.68, "r²SCAN_gap_with_the_coupling_eV": 3.64, "valence_top_at": "Γ", "conduction_bottom_at": "Γ", "valence_spin_splitting_meV": 0, "valence_spin_splitting_coefficient_α_eV_Å": 0, "conduction_spin_splitting_meV": 0, "conduction_spin_splitting_coefficient_α_eV_Å": 0}, "structure": {"cell": {"a": 9.843, "b": 11.05, "c": 4.474, "beta": 109.57}, "sites": [["Li", "4g", 0, 0.1377, 0], ["H", "4i", 0.2627, 0, 0.8948], ["H", "8j", 0.1169, 0.3451, 0.6082], ["Se", "4h", 0, 0.2505, 0.5], ["Se", "4i", 0.2217, 0, 0.1816]], "relaxed_in": "r²SCAN+rVV10", "starting_structure": "a calculated one, made by putting other elements into a structure from the Materials Project or the Crystallography Open Database and relaxing it with the learned potential PET-OMat"}, "ground_state": {"method": "r²SCAN+rVV10", "program": "dft", "energy_above_hull_meV_per_atom": 39, "magnetic_order": "none"}, "notes_on_the_results": {"notes": ["Without the coupling, neither edge is a threefold level that lies clear of the other bands, so no split-off energy is given."]}, "run_times": {"this_property": ["r²SCAN single point, 2 runs (12 atoms): 8 s (45 k-points) and 15 s (200 k-points) on 4 vCPUs (Intel Xeon).", "r²SCAN single point with band energies (12 atoms, 45 k-points, bands at 85 k-points): 8 s on 16 vCPUs (Intel Xeon).", "r²SCAN single point with band energies (12 atoms, 45 k-points, bands at 12 k-points): 14 s on 4 vCPUs (Intel Xeon).", "r²SCAN+SOC single point with band energies (12 atoms, 45 k-points, with a search for the band edges over many further k-points): 7 s on 16 vCPUs (Intel Xeon).", "Together these used 6.5 vCPU-minutes."]}}